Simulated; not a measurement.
{"formula": "AgCdInS3", "space_group": "Cm", "property": "point defect", "of": {"defect": "N on S's site", "site": ["S", "2a", 0.167, 0, 0.9073]}, "method": {"name": "r²SCAN+rVV10 supercell at one k-point, searched from several starting structures in PBEsol, corrected for its size, and set against HSE06's band edges", "program": "VASP 6.6.1, with our DFT code for the band edges and the permittivity, and pydefect 0.10.1 for the correction", "known_error": "Twenty-four acceptors' levels were 0.26 eV from measured ones on average, and mostly too deep; formation energies were 0.5 eV off for Schottky and Frenkel pairs, nearly all in halides, and a like calculation of neutral oxygen vacancies was 0.8 eV off."}, "notes": ["N₂ is taken as no richer than at 1000 K and 1 bar, and all else is at 0 K.", "Only the nearest neighbours are listed, so longer bonds may be left out.", "The remaining notes are on the crystal's structure and ground state.", "r²SCAN+rVV10 puts Cu's and Ag's filled d levels too high, so such a compound's gap is typically 0.6 to 1.1 eV too narrow, and can close."], "caution": "Some of these results are doubtful; see the notes after them.", "values": {"host_band_gap_eV": 1.25, "stable_charges": [0, -1], "further_charges_may_be_stable": true, "transition_levels": [{"charges": "0/-1", "above_valence_band_eV": null, "below_conduction_band_eV": null}], "formation_energy_with_fermi_level_at_valence_band_top_eV": {"0": null, "-1": 4.04}, "formation_energy_with_fermi_level_in_mid_gap_eV": 3.41, "growth_for_these_energies": {"favours_the_defect": "most", "chemical_potentials_from_elements_at_0_K_eV": {"N": -1.03, "S": -0.32}, "in_equilibrium_with": ["the phases into which the crystal would decompose, in its place", "elemental Ag", "N₂ gas at 1000 K and 1 bar", "solid Ag₂S from the Materials Project"]}}, "structure": {"cell": {"a": 13.647, "b": 4.076, "c": 5.87, "beta": 115.59}, "sites": [["Ag", "2a", 0, 0, 0], ["Cd", "2a", 0.3358, 0, 0.3373], ["In", "2a", 0.6627, 0, 0.6511], ["S", "2a", 0.167, 0, 0.9073], ["S", "2a", 0.5004, 0, 0.2547], ["S", "2a", 0.829, 0, 0.5848]], "relaxed_in": "r²SCAN+rVV10", "starting_structure": "a calculated one, made by putting other elements into a structure from the Materials Project or the Crystallography Open Database and relaxing it with the learned potential PET-OMat"}, "ground_state": {"method": "r²SCAN+rVV10", "program": "our DFT code", "energy_above_hull_meV_per_atom": 20, "magnetic_order": "none"}, "notes_on_the_results": {"notes": ["Charges from +1 to −1 were calculated, in a supercell of 48 atoms whose images lie 10.0 Å apart. There, at one mean-value k-point, away from Γ, VASP relaxed twelve defect structures with PBEsol, and then, with r²SCAN+rVV10, the best at each charge that the defect held. A relaxation stops, often at its first step in the second functional, once it is predicted to gain under 4 meV more in the first or 8 meV in the second, and that gain is counted. One that runs out of steps may have up to 50 meV left. The size correction (after Kumagai and Oba) uses a static permittivity of 9.2 to 10.3 by axis. Of three sites it is on the one that is lowest at a charge of −1, by 0.26 and 0.60 eV in PBEsol. Its other charges were started only there, and on another site its levels may differ.", "Aligned by the mean electrostatic potential, HSE06's valence-band top lies 0.46 eV below r²SCAN+rVV10's, and its conduction-band bottom 0.24 eV above r²SCAN+rVV10's, whose gap is 0.56 eV with the supercell's settings. Unless it is said below, a deep level stays put while those edges move, so its depth changes by that edge's shift.", "The level (0/−1) isn't settled: at a charge of 0, the search for a trapped hole found only one that has at most a quarter of its orbital on any one atom, and whose depth this method can't give. It isn't known whether the defect can turn positive.", "At a charge of −1, it has 2 In at 2.13 Å, 1 Cd at 2.20 Å and 1 Ag at 2.25 Å, where S had 2 In at 2.52 Å, 1 Ag at 2.56 Å and 1 Cd at 2.58 Å.", "These energies put the crystal 20 meV per atom above its competing phases of other formulas, which is within the functional's error, so it is taken as level with them, which narrows the chemical potentials' range or fixes them.", "These further numbers aren't settled. A state at a charge of 0 isn't counted, since a carrier might trap itself more deeply. If it is counted, then by r²SCAN+rVV10's own states, at +1, 0 and −1, (0/−1) lies 0.18 eV inside the valence band. A carrier in a wide orbital is counted from its band edge there, and moves with it from r²SCAN to HSE06. The energy of a hole in a wide orbital depends on the cell. At its one k-point, the perfect crystal's highest filled level lies 0.33 eV below the valence-band top. At a charge of 0 the search for a trapped hole found one that is bound by 0.13 eV, but only 19% of it lies on its leading atom. The distortion that traps the hole costs 0.20 eV, so that its light would peak at 0.92 eV.", "These numbers aren't settled, and are only for information. With the Fermi level at the valence-band top, the formation energy came out at 3.90 eV or less at a charge of 0. A bound isn't a run's energy, but that of the next charge with a weakly bound carrier added.", "With the Fermi level at the valence-band top, the formation energy is 6.13 eV at a charge of +1. By these runs that charge is never stable, and in a larger cell the defect may not keep it."]}, "run_times": {"this_property": ["Our DFT code, r²SCAN single point, 2 runs (6 atoms): 6 s (64 k-points) and 18 s (243 k-points) on 4 vCPUs (Intel Xeon).", "Our DFT code, r²SCAN single point with band energies, 2 runs (6 atoms, 144 k-points): 10 s (bands at 10 k-points) and 29 s (bands at 283 k-points) on 4 vCPUs (Intel Xeon).", "Our DFT code, HSE06 single point with band energies (6 atoms, 135 k-points, bands at 1 k-point): 2.4 min on 16 vCPUs (Intel Xeon).", "Our DFT code, r²SCAN single point with band energies (6 atoms, 135 k-points, bands at 4 k-points): 5 s on 4 vCPUs (Intel Xeon 6975P-C).", "Our DFT code, r²SCAN DFPT Γ-point phonons, permittivity and Born charges with their ground state (6 atoms, 243 k-points, further k-points of its own for the field's response): 7 s on one H100 GPU.", "pydefect, finite-size charge corrections, 14 runs: 2 to 3 s each on 4 vCPUs, summing to 36 s.", "Its runs, timed or not, include those on the perfect crystal, and any on an element, but not those behind its hull of competing phases."]}}